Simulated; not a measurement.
{"formula": "Co4PdIn5", "space_group": "P4/mmm", "property": "Bader charges", "method": {"name": "r²SCAN, with Bader's analysis of the density", "program": "our DFT code", "known_error": "In our tests on over 100 crystals, our DFT code's and VASP's mean charges of an element differed by 0.01 e in the median, and by about 0.3 e at most, in perchlorates, where our DFT code's match a calculation with all the electrons."}, "notes": ["Sites are numbered by element in the order of the structure's list, and are given only where an element's atoms differ by 0.05 e or more.", "A Bader charge is not an oxidation state: in a salt it's usually smaller, and in an alloy it also counts how the atoms share the space.", "Our own script averages the atoms' charges, and gives any maximum of the density on a bond between two like atoms of a non-metal or metalloid to those atoms.", "Electrons between the atoms, as in an electride, count as an atom's unless the density has a maximum there.", "The remaining notes are on the crystal's structure and ground state.", "r²SCAN puts the magnetic metals Cr, Fe and Co too low in energy beside many of their compounds, so one that has been made can seem unstable, most of all where that element is among its competing phases.", "r²SCAN can give a metal moments that are too large, or that the real one lacks, and can choose the wrong order."], "caution": "The crystal's structure or ground state is in some doubt; see the notes after the results.", "structure": {"cell": {"a": 3.145, "c": 15.904}, "sites": [["Pd", "1a", 0, 0, 0], ["Co", "2g", 0, 0, 0.2055], ["Co", "2g", 0, 0, 0.4029], ["In", "1d", 0.5, 0.5, 0.5], ["In", "2h", 0.5, 0.5, 0.1089], ["In", "2h", 0.5, 0.5, 0.3045]], "relaxed_in": "r²SCAN", "starting_structure": "a guess, made by putting other elements into a known structure and scaling its cell"}, "values": {"mean_charges_e": {"Co": -0.28, "Pd": -0.6, "In": 0.34}, "charges_of_unlike_sites_e": {"In1": 0.26, "In2": 0.43, "In3": 0.29}, "mean_basin_volumes_Å3": {"Pd": 18.1, "Co": 14.1, "In": 16.6}}, "ground_state": {"method": "r²SCAN", "program": "our DFT code", "energy_above_hull_meV_per_atom": 187, "magnetic_order": "antiferromagnetic"}, "notes_on_the_results": {"notes": ["The remaining notes are on the crystal's structure and ground state.", "In its magnetic order, a distortion strains the crystal by up to 1.5%, which is averaged out in the structure that is given."]}, "run_times": {"this_property": ["Our DFT code, r²SCAN single point with Bader charges (20 atoms, 288 k-points, spin-polarised): 75 s on 16 vCPUs (AMD EPYC)."]}}